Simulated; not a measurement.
{"formula": "Sr2LaPuO6", "space_group": "P2_1/c", "property": "magnetic ground state among collinear orders", "method": {"name": "r²SCAN+U (U = 1 eV on Pu)", "program": "dft", "known_error": "Our tests don't give its error for the magnetic order of a compound of Np or Pu, and it can choose the wrong order, or give one to a crystal that really has none."}, "notes": ["The moments are spins alone, and a site's is that within a sphere whose radius is about 0.4 of its atom's shortest bond.", "A label such as O1 counts that element's sites, in the structure's order.", "The values with spin–orbit coupling rest on a further run, with no atom moved and the spins started along c. All the others leave it out. A small change in an actinide's spin doesn't show that the coupling matters little.", "The moments on plutonium are the spins alone, without the orbital moment, which opposes the spin and is usually as large or larger. The real moments on plutonium, and their order, may be quite different, or they may vanish."], "caution": "Some of these results are doubtful; see the notes after them.", "structure": {"cell": {"a": 6.025, "b": 6.22, "c": 10.533, "beta": 124.85}, "sites": [["Sr", "4e", 0.2612, 0.0487, 0.7469], ["La", "2a", 0, 0, 0], ["Pu", "2d", 0.5, 0, 0.5], ["O", "4e", 0.1527, 0.053, 0.2664], ["O", "4e", 0.2684, 0.6865, 0.0548], ["O", "4e", 0.3839, 0.217, 0.068]], "relaxed_in": "r²SCAN+U (U = 1 eV on Pu)", "starting_structure": "a calculated one from the Alexandria database"}, "values": {"magnetic_order": "antiferromagnetic", "kind_of_order_is_decided_in_this_method": true, "net_moment_μB_per_formula_unit": 0.0, "site_moments_μB": {"Pu": [2.78, -2.78], "O1": [0.03, -0.03], "O2": [0.03, -0.03], "O3": [0.03, -0.03]}, "with_spin_orbit": {"sizes_of_spin_moments_μB": {"Pu": 2.6}}, "without_it_on_the_same_k_points": {"sizes_of_spin_moments_μB": {"Pu": 2.78}}, "list_of_orders": [{"order": "the ground state's order (spins opposed in all of the Pu–Pu pairs at 6.02 Å, half at 6.12 Å and none at 6.22 Å)", "energy_meV_per_magnetic_atom": -1.0}, {"order": "spins opposed in none of the Pu–Pu pairs at 6.02 Å, half at 6.12 Å and none at 6.22 Å", "energy_meV_per_magnetic_atom": -0.2}, {"order": "spins opposed in none of the Pu–Pu pairs at 6.02 Å, half at 6.12 Å and all at 6.22 Å", "energy_meV_per_magnetic_atom": -0.1}, {"order": "parallel spins", "energy_meV_per_magnetic_atom": 0}]}, "ground_state": {"method": "r²SCAN+U", "program": "dft", "energy_above_hull_meV_per_atom": 3}, "notes_on_the_results": {"notes": ["By their coarse meshes of k-points, the list's energies can be several meV off.", "Spins are opposed in all of the Pu–Pu pairs at 6.02 Å and in half at 6.12 Å. The spins form alternating (100) layers, 4.9 Å apart. With its spins parallel, the net moment is 3.00 μB per formula unit, which counts the spin outside the spheres too.", "This is the lowest state found from nine collinear starts. The list's distances and energies, per Pu, are from rougher runs with fewer k-points, on the structure relaxed from parallel spins. With the full k-points, and relaxed only where that promised a gain, this state lies 0.9 meV per Pu below parallel spins. Relaxing this order promised next to no gain, so its structure is the one to which the parallel start relaxed. The list leaves out further states, from 0.0 up.", "The electrons with a U may settle in several states, and this is the lowest that a search found in this cell."]}}